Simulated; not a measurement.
{"formula": "SrGa2O4", "space_group": "P2_1/c", "property": "Seebeck coefficient against doping and temperature", "of": {"carriers": "electrons"}, "method": {"name": "Boltzmann equation at a constant relaxation time, on r²SCAN's bands with spin–orbit coupling", "program": "The DFT code and BoltzTraP2 26.3.1", "known_error": "In our only tests with gaps over 1 eV in r²SCAN, on three oxides and TiCoSb, whose gaps reach 2.2 eV, it fell short of all 14 measured coefficients, typically by a third. Our checks add no k-points between the lines that a note describes, so a value can occasionally be off by several times what they show, above all where many bands cross near an edge, as in a supercell."}, "notes": ["Each mass is that of one parabolic band with as many electrons and the same conductivity or Seebeck coefficient.", "The values without an axis are for grains of all orientations side by side. In so low a symmetry the axes are the conductivity's principal ones, which are found anew at each doping and temperature.", "While one sign of carrier conducts, the coefficient depends on how the relaxation time changes with energy, and not on its length. The second set of values has scattering in proportion to the density of states, which in doped crystals missed measurements by more, nearly always falling short, and sometimes had the wrong sign.", "The highest power factor is sought among the dopings of 10¹⁷ to 10²¹ per cm³ that give the coefficient the carriers' own sign, and leave the Fermi level within 0.5 eV of the gap.", "Doping only moves the Fermi level in the static crystal's bands, which is crude at 10²¹ per cm³. Phonon drag and polarons are left out, and whether the crystal can be so doped or so heated isn't calculated.", "The remaining notes are on the crystal's structure and ground state.", "The gap in r²SCAN is typically 20 to 30% too narrow, by our tests."], "structure": {"cell": {"a": 8.119, "b": 10.752, "c": 12.002, "beta": 131.05}, "sites": [["Sr", "4e", 0.2035, 0.1532, 0.1994], ["Sr", "4e", 0.2208, 0.6089, 0.2256], ["Ga", "4e", 0.1683, 0.1144, 0.905], ["Ga", "4e", 0.2585, 0.6142, 0.9296], ["Ga", "4e", 0.3486, 0.1371, 0.5677], ["Ga", "4e", 0.4025, 0.6348, 0.593], ["O", "4e", 0.0829, 0.5353, 0.7498], ["O", "4e", 0.1056, 0.2413, 0.4542], ["O", "4e", 0.1852, 0.7164, 0.4163], ["O", "4e", 0.2449, 0.5197, 0.0524], ["O", "4e", 0.3165, 0.0266, 0.0794], ["O", "4e", 0.3144, 0.1165, 0.8355], ["O", "4e", 0.4524, 0.135, 0.472], ["O", "4e", 0.4637, 0.7176, 0.7516]], "relaxed_in": "r²SCAN", "starting_structure": "a calculated one from the Materials Project"}, "values": {"net_doping_per_cm3": [1e+18, 1e+19, 1e+20, 1e+21], "seebeck_coefficient_microvolt_per_K": {"300 K": [-365, -179, -52, null], "600 K": [-456, -262, -99, null], "900 K": [-510, -314, -138, null]}, "seebeck_coefficient_with_scattering_by_density_of_states_microvolt_per_K": {"300 K": [-320, -139, -31, null], "600 K": [-408, -216, -64, null], "900 K": [-459, -264, -95, null]}, "seebeck_coefficient_by_axis_microvolt_per_K": {"best conducting": {"300 K": [-365, null, -52, null], "600 K": [-456, -262, -99, null], "900 K": [-510, -314, -138, null]}, "second": {"300 K": [-366, -179, -52, null], "600 K": [-456, -262, -99, null], "900 K": [-510, -314, -137, null]}, "third": {"300 K": [null, -179, -53, null], "600 K": [-456, -262, -99, null], "900 K": [-510, -314, -138, null]}}, "conductivity_over_relaxation_time_1e18_per_ohm_m_s": {"300 K": [0.075, 0.74, 6.9, null], "600 K": [0.072, 0.72, 6.8, null], "900 K": [0.07, 0.7, 6.7, null]}, "conductivity_over_relaxation_time_by_axis_1e18_per_ohm_m_s": {"best conducting": {"300 K": [0.077, null, 7.1, null], "600 K": [0.074, 0.74, 7.0, null], "900 K": [0.072, 0.72, 6.8, null]}, "second": {"300 K": [0.077, 0.76, 7.1, null], "600 K": [0.074, 0.74, 7.0, null], "900 K": [0.072, 0.72, 6.8, null]}, "third": {"300 K": [null, 0.7, 6.5, null], "600 K": [0.068, 0.68, 6.4, null], "900 K": [0.066, 0.66, 6.3, null]}}, "fermi_level_above_the_conduction_band_bottom_eV": {"300 K": [-0.04, 0.03, 0.2, null], "600 K": [-0.14, -0.02, 0.19, null], "900 K": [-0.27, -0.08, 0.17, null]}, "conductivity_mass_in_electron_masses": {"300 K": [0.38, 0.38, 0.41, null], "600 K": [0.39, 0.39, 0.41, null], "900 K": [0.4, 0.4, 0.42, null]}, "seebeck_mass_in_electron_masses": {"300 K": [0.37, 0.37, 0.38, null], "600 K": [0.37, 0.37, 0.38, null], "900 K": [0.38, 0.38, 0.39, null]}, "highest_power_factor_over_relaxation_time_1e10_W_per_m_K2_s": {"300 K": 2.5, "600 K": 7.0, "900 K": 13}, "doping_at_that_power_factor_per_cm3": {"300 K": 2e+19, "600 K": 6e+19, "900 K": 1e+20}, "seebeck_coefficient_at_that_power_factor_microvolt_per_K": {"300 K": -134, "600 K": -133, "900 K": -133}, "gap_of_these_bands_eV": 3.42}, "ground_state": {"method": "r²SCAN", "program": "dft", "energy_above_hull_meV_per_atom": 0, "magnetic_order": "none"}, "notes_on_the_results": {"notes": ["The bands have a gap of 3.42 eV, against a gap of 3.42 eV without spin–orbit coupling.", "Within 0.3 eV of their bottom, the conduction bands have minima at Γ (one valley).", "The sums count the calculated bands' states within 1.2 eV of the band edges, with BoltzTraP2's limit on the Fermi function's argument (fd._FD_XMAX) set to 60. For the second set, our script finds the mean squared velocity at each energy in bins of 0.005 meV, on up to eight randomly shifted k-meshes.", "BoltzTraP2 interpolated the bands from 296 k-points that symmetry leaves distinct, and misses further points near the edges by about 1 meV. The crystal's lattice planes lie up to 10.8 Å apart, so each k-point near a band edge was put on a line of 12 across the zone, at right angles to those planes. As a check, the sums were repeated with lines of half as many, and with a Fourier series that is smoother from one line to the next, each time with other random shifts. That changes the given tables of Seebeck coefficients and conductivities by 5% or less, with a coefficient's size taken as at least 86 μV/K and at most 500. Any that it changes by over 5%, or doesn't give, is null, as is an axis's coefficient wherever its conductivity is. So is any mass or power factor that rests on one, or itself changes by over 10%, or whose best doping isn't settled.", "A Seebeck coefficient is also null where the Fermi level would lie over 0.5 eV beyond the gap, which wasn't calculated."]}, "run_times": {"this_property": ["r²SCAN+SOC single point with band energies, 3 runs (56 atoms, 16 k-points): from 2.5 min (bands at 20 k-points) to 4.7 min (bands at 82 k-points) on 16 vCPUs, summing to 11 min.", "r²SCAN+SOC single point with band energies, 3 runs (56 atoms, 16 k-points): from 3.6 min (bands at 64 k-points) to 10 min (bands at 63 k-points) on 16 vCPUs (Intel Xeon), summing to 24 min.", "BoltzTraP2, band interpolation and Boltzmann transport, 3 runs (56 atoms, 35 bands): from 16 s (227 irreducible k-points) to 20 s (296 irreducible k-points) on 4 vCPUs (AMD EPYC), summing to 52 s.", "BoltzTraP2, band interpolation and search for valleys (56 atoms, 35 bands, 112 irreducible k-points): 2 s on 4 vCPUs (Intel Xeon).", "Together these used 9.6 vCPU-hours."]}}